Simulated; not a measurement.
{"formula": "Y3Ga7Al2", "space_group": "Cmmm", "property": "Bader charges", "method": {"name": "r²SCAN, with Bader's analysis of the density", "program": "our DFT code", "known_error": "In our tests on over 100 crystals, our DFT code's and VASP's mean charges of an element differed by 0.01 e in the median, and by about 0.3 e at most, in perchlorates, where our DFT code's match a calculation with all the electrons."}, "notes": ["Sites are numbered by element in the order of the structure's list, and are given only where an element's atoms differ by 0.05 e or more.", "A Bader charge is not an oxidation state: in a salt it's usually smaller, and in an alloy it also counts how the atoms share the space.", "Our own script averages the atoms' charges, and gives any maximum of the density on a bond between two like atoms of a non-metal or metalloid to those atoms.", "Electrons between the atoms, as in an electride, count as an atom's unless the density has a maximum there."], "structure": {"cell": {"a": 4.174, "b": 26.946, "c": 4.186}, "sites": [["Y", "2a", 0, 0, 0], ["Y", "4j", 0, 0.3162, 0.5], ["Ga", "2c", 0.5, 0, 0.5], ["Ga", "4i", 0, 0.2277, 0], ["Ga", "4i", 0, 0.4175, 0], ["Ga", "4j", 0, 0.0822, 0.5], ["Al", "4i", 0, 0.1369, 0]], "relaxed_in": "r²SCAN", "starting_structure": "a calculated one from the Alexandria database"}, "values": {"mean_charges_e": {"Y": 1.57, "Ga": -0.97, "Al": 1.05}, "charges_of_unlike_sites_e": {"Y1": 1.5, "Y2": 1.6, "Ga1": -0.43, "Ga2": -1.32, "Ga3": -0.95, "Ga4": -0.91}, "mean_basin_volumes_Å3": {"Y": 16.6, "Ga": 23.1, "Al": 12.0}}, "ground_state": {"method": "r²SCAN", "program": "our DFT code", "energy_above_hull_meV_per_atom": 61, "magnetic_order": "none"}, "run_times": {"this_property": ["Our DFT code, r²SCAN single point with Bader charges (12 atoms, 384 k-points): 35 s on 16 vCPUs (AMD EPYC)."]}}